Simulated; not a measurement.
{"formula": "FrYZnSe3", "space_group": "Cmcm", "property": "relaxed structure and formation energy", "method": {"name": "r²SCAN+rVV10", "program": "dft", "known_error": "On compounds with a large volume per atom in our tests, it missed measured formation enthalpies by 0.06 eV per atom and volumes by 1.7% on average."}, "notes": ["A learned potential took the relaxation's first steps, and DFT finished it. No distortion of lower symmetry was looked for, except any that an order of spins or orbitals brings, so the crystal may be unstable against one.", "The values with spin–orbit coupling rest on a further run, with no atom moved. All the others leave it out.", "The hull is built from a list of measured and predicted phases of these elements, in the same method. Most of those were relaxed by a learned potential and then loosely by DFT, which in a few left the potential's cell as it was.", "A label such as Se1 counts that element's sites, in the structure's order.", "Our list of phases has no other structure of this formula, so none was compared.", "Nearly all the compounds of Fr from which the hull is built are copies of like elements' compounds, so a missing competing phase is likelier than usual.", "Francium has no stable isotope, so this crystal is radioactive.", "The gap in r²SCAN+rVV10 is typically 20 to 30% too narrow, by our tests.", "With spin–orbit coupling a gap in r²SCAN+rVV10 is usually too narrow, so it needn't be nearer the real one than the gap without."], "values": {"formation_energy_eV_per_atom": -1.643, "energy_above_hull_meV_per_atom": 0, "band_gap_eV": 2.53, "gap_is_direct": true, "least_direct_gap_eV": 2.53, "density_g_per_cm3": 5.6, "volume_Å3_per_atom": 30.36, "magnetic_order": "none", "formation_energy_with_spin_orbit_eV_per_atom": -1.643, "band_gap_with_spin_orbit_eV": 2.43, "least_direct_gap_with_spin_orbit_eV": 2.43, "dimensions_of_bonding": 3, "is_polar": false, "nearest_neighbours_Å": {"Zn–Se": 2.43, "Y–Se": 2.86, "Fr–Se": 3.68}, "neighbours": {"Fr": "8 Se (2 at 3.68, 4 at 3.74 and 2 at 3.92 Å)", "Y": "6 Se (2 at 2.86 and 4 at 2.87 Å) [YSe₆ octahedron]", "Zn": "4 Se (2 at 2.43 and 2 at 2.55 Å) [ZnSe₄ tetrahedron, angles 107 to 119°]", "Se1": "2 Zn at 2.55 Å (108° apart), 2 Y at 2.86 Å and 2 Fr at 3.68 Å", "Se2": "1 Zn at 2.43 Å, 2 Y at 2.87 Å and 3 Fr (2 at 3.74 and 1 at 3.92 Å)"}, "shortest_distances_of_other_pairs_Å": {"Y–Zn": 3.49}, "lowest_mixture_of_other_formulas": [{"formula": "FrYSe2", "space_group": "R-3m", "share_of_atoms": 0.667, "formation_energy_eV_per_atom": -1.999, "structure_is_by_analogy": true}, {"formula": "ZnSe", "space_group": "F-43m", "share_of_atoms": 0.333, "formation_energy_eV_per_atom": -0.828, "structure_is_from": "the Materials Project"}], "energy_above_that_mixture_meV_per_atom": -34}, "structure": {"cell": {"a": 4.136, "b": 16.122, "c": 10.926}, "sites": [["Fr", "4c", 0, 0.2593, 0.25], ["Y", "4a", 0, 0, 0], ["Zn", "4c", 0, 0.5407, 0.25], ["Se", "4c", 0, 0.948, 0.25], ["Se", "8f", 0, 0.3833, 0.5582]], "relaxed_in": "r²SCAN+rVV10", "before_relaxation": {"source": "a guess, made by putting other elements into another crystal's structure, with its cell estimated from like compounds, by learned potentials and a fit to DFT's volumes", "space_group": "Cmcm", "cell": {"a": 4.195, "b": 16.25, "c": 11.052}, "sites": [["Fr", "4c", 0, 0.2573, 0.25], ["Y", "4a", 0, 0, 0], ["Zn", "4c", 0, 0.5374, 0.25], ["Se", "4c", 0, 0.9453, 0.25], ["Se", "8f", 0, 0.3842, 0.5604]]}}, "notes_on_the_results": {"notes": ["Through its 6 Se, Y shares edges with 2 Y and 4 Zn, and corners with 2 Y (Y–Se–Y 146°). Through its 4 Se, Zn shares edges with 4 Y, and corners with 2 Zn (Zn–Se–Zn 108°). That count leaves out Fr.", "The formation energy is relative to bcc Fr (a calculated form, as the solid has never been made), hcp Y (ferromagnetic in r²SCAN+rVV10, unlike the real metal; the moments lower that metal by about 40 meV per Y atom), hcp Zn and trigonal Se.", "The relaxed crystal is itself among the listed phases, one built by analogy with a form of CsYZnSe₃.", "No moments survive from a start with parallel spins.", "The band gap is direct, at Γ."]}, "run_times": {"relaxation_and_ground_state": ["The learned potential PET-MAD, first guess at the structure, which DFT may not use (12 atoms): 11 s on 4 vCPUs (Intel Xeon).", "r²SCAN+rVV10 single point, 3 runs (12 atoms): from 36 s (20 k-points) to 2.2 min (24 k-points, spin-polarised) on 4 vCPUs (Intel Xeon), summing to 3.7 min.", "r²SCAN+rVV10 relaxation (12 atoms, 24 k-points, 7 steps): 6.0 min on 4 vCPUs (Intel Xeon).", "r²SCAN+rVV10 single point with band energies (12 atoms, 48 k-points, bands at 49 k-points): 19 s on 16 vCPUs (Intel Xeon).", "r²SCAN+rVV10 single point with band energies (12 atoms, 48 k-points, bands at 8 k-points): 53 s on 4 vCPUs (Intel Xeon).", "r²SCAN+rVV10+SOC single point with band energies, 2 runs (12 atoms, 20 k-points): 79 s (bands at 8 k-points) and 11 min (with a search for the band edges over many further k-points) on 16 vCPUs (Intel Xeon).", "Together these used 4.2 vCPU-hours."]}}